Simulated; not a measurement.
{"formula": "SnGe2I6", "space_group": "C2/m", "property": "Mössbauer parameters", "of": {"nucleus": "119Sn"}, "method": {"name": "r²SCAN+rVV10", "program": "dft", "known_error": "In our tests its isomer shifts missed 27 measured ones by 0.12 mm/s on average, and its splittings were typically a quarter off, and too large for tin(II)."}, "notes": ["The parameters are for atoms at rest. Velocities are for the γ ray of 23.87 keV. The splitting has the sign of eQVzz, for the excited level's tabulated quadrupole moment Q of −132 mb (Stone, IAEA, INDC(NDS)-0833, 2021).", "The isomer shift is against CaSnO₃ or SnO₂, from the density at the nucleus by a straight line that is fitted to the measured shifts of 27 sites. How well it ranks similar crystals hasn't been tested.", "Spin–orbit coupling is left out, which can move the gradients at and beside Sn and I. In our tests it moved some heavy elements' by next to nothing, and Bi's in Bi₂Se₃ by over half.", "The remaining notes are on the crystal's structure and ground state.", "The gap of a halide in r²SCAN+rVV10 is typically 25 to 35% too narrow, by our tests.", "With spin–orbit coupling a gap in r²SCAN+rVV10 is usually too narrow, so it needn't be nearer the real one than the gap without."], "values": {"sites": {"Sn": {"isomer_shift_mm_per_s": 4.05, "quadrupole_splitting_mm_per_s": -0.11, "Vzz_1e21_V_per_m2": 1.32, "asymmetry": 0.15, "Vzz_axis": "at 73° to its shortest bond (to I)"}}}, "structure": {"cell": {"a": 18.625, "b": 4.294, "c": 8.67, "beta": 102.89}, "sites": [["Sn", "2a", 0, 0, 0], ["Ge", "4i", 0.3313, 0, 0.6627], ["I", "4i", 0.1744, 0, 0.0957], ["I", "4i", 0.1674, 0, 0.5811], ["I", "4i", 0.4988, 0, 0.7328]], "relaxed_in": "r²SCAN+rVV10", "starting_structure": "a calculated one from the Alexandria database"}, "ground_state": {"method": "r²SCAN+rVV10", "program": "dft", "energy_above_hull_meV_per_atom": 7, "magnetic_order": "none"}, "notes_on_the_results": {"notes": ["By Löwdin's projections, Sn's valence shell holds 1.98 s and 1.70 p electrons, of which the p orbital along the axis of Vzz holds 0.56 electrons, and the two across it 0.57 each on average. These counts move charge from anions to cations, so they compare only between sites with like neighbours, and to about 0.03 electron. In our tests an imbalance of under 0.2 electron followed the gradient poorly. In a few test crystals an s electron was worth about +3.6 mm/s of shift, and a p electron −0.4."]}, "run_times": {"this_property": ["r²SCAN+rVV10 single point with electric field gradients (9 atoms, 135 k-points): 15 s on 16 vCPUs (Intel Xeon).", "r²SCAN+rVV10 single point (9 atoms, 135 k-points): 18 s on 16 vCPUs (Intel Xeon).", "Together these used 8.8 vCPU-minutes."]}}